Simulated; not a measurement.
{"formula": "Ba3Al4O9", "space_group": "P-1", "property": "vacancy", "of": {"defect": "Al vacancy", "site": ["Al", "2i", 0.4339, 0.8225, 0.9112], "charge": 0}, "method": {"name": "r²SCAN supercell, relaxed in a fixed cell", "program": "dft", "known_error": "In 25 pure metals the vacancy's energy was 0.3 eV from the measured one on average and up to 1.1 eV off, and five vacancies other than O's in compounds with a gap were 0.2 to 1.1 eV too low; no alloy or metallic compound was checked, and of magnetic compounds only two oxides, whose O vacancies were 0.3 and 0.9 eV too high."}, "notes": ["It is in a supercell of 96 atoms that repeats every 12.1 Å.", "In the compound the chemical potential of Al is at most its element's, and wherever it is lower, the vacancy costs less by as much.", "Only the neutral defect was calculated, though in a crystal with a gap a charged one may cost less.", "An element's sites are numbered in the order in which the structure lists them.", "The remaining notes are on the crystal's structure and ground state.", "The gap in r²SCAN is typically 20 to 30% too narrow, by our tests."], "caution": "Some of these results are doubtful; see the notes after them.", "values": {"formation_energy_with_its_atom_put_in_its_element_eV": 11.3, "the_same_with_no_atom_moved_eV": 13.27, "element_as": "fcc Al (space group Fm-3m)", "change_of_net_moment_muB": 1.0}, "structure": {"cell": {"a": 6.934, "b": 8.154, "c": 9.764, "alpha": 85.05, "beta": 73.61, "gamma": 73.7}, "sites": [["Ba", "2i", 0.0485, 0.0545, 0.1945], ["Ba", "2i", 0.1764, 0.5607, 0.1523], ["Ba", "2i", 0.3032, 0.2176, 0.4627], ["Al", "2i", 0.2607, 0.7221, 0.433], ["Al", "2i", 0.3338, 0.5581, 0.7323], ["Al", "2i", 0.414, 0.1848, 0.8057], ["Al", "2i", 0.4339, 0.8225, 0.9112], ["O", "2i", 0.0386, 0.7902, 0.371], ["O", "2i", 0.2044, 0.6995, 0.6196], ["O", "2i", 0.2317, 0.382, 0.7913], ["O", "2i", 0.2809, 0.0292, 0.8796], ["O", "2i", 0.2953, 0.6813, 0.8825], ["O", "2i", 0.3101, 0.2308, 0.1939], ["O", "2i", 0.3985, 0.5183, 0.3546], ["O", "2i", 0.4162, 0.7982, 0.0947], ["O", "2i", 0.4236, 0.8656, 0.3731]], "relaxed_in": "r²SCAN", "starting_structure": "a guess, made by putting other elements into another crystal's structure, and relaxing or resizing it with learned potentials"}, "ground_state": {"method": "r²SCAN", "program": "dft", "energy_above_hull_meV_per_atom": 0, "magnetic_order": "none"}, "notes_on_the_results": {"notes": ["Of the sites that DFT relaxed, the cheapest is Al4.", "Relaxing moves the nearest atoms: 4 O by between 0.45 Å inwards and 0.69 Å outwards. That counts only the distance from the site, and the whole move is up to 1.12 Å. The distances that shorten by 0.4 Å or more, to under 3.6 Å, are 1 Ba–O from 3.04 to 2.61 Å, 1 O–O from 2.91 to 1.33 Å, 1 Ba–O from 3.44 to 2.94 Å, 1 Ba–O from 3.97 to 3.10 Å, 1 Al–O from 3.69 to 2.65 Å, 1 O–O from 3.68 to 2.95 Å and 2 more, which may include new bonds.", "The crystal's gap in r²SCAN is 4.42 eV, and the vacancy leaves 4.0 electrons in it, about 0.4 eV above the valence band, and 1.0 empty states in it, about 1.0 eV above the valence band. Further filled levels lie up to about 0.3 eV above the valence band.", "Many real oxides, nitrides and halides trap a hole on one or two anions beside a cation's vacancy, and a functional without exact exchange tends to spread it. So such a vacancy's empty levels may lie much deeper in the gap, and nothing here shows that it is a shallow acceptor.", "A learned potential (PET-OMat) gave DFT its first guesses. It also pushed the atoms around this vacancy to look for other minima, and the lowest that it reached in that way led DFT to the form that counts. Such a search can miss a still lower one. From the undistorted crystal, DFT reached the same energy. Eight further starting structures for DFT, on two of the sites, had a new bond between two of the vacancy's anions. Those gave no clearly lower form. Also relaxed: Al1 from a pushed guess, 0.31 eV higher (its largest move is O's 1.83 Å, its shortest new contact is O–O at 1.34 Å and its highest filled level lies about 0.6 eV above the valence band); Al1 from a starting structure with bonded anions, 0.38 eV higher (its largest move is O's 1.53 Å, its shortest new contact is O–O at 1.37 Å and its highest filled level lies about 0.6 eV above the valence band); Al4 from a starting structure with bonded anions, 0.50 eV higher (its largest move is O's 1.26 Å, its shortest new contact is O–O at 1.43 Å and its highest filled level lies about 0.7 eV above the valence band); Al3 from a pushed guess, 1.12 eV higher; Al2 from a pushed guess, 1.12 eV higher; Al1 from a starting structure with bonded anions, 1.16 eV higher; Al1 from a starting structure with bonded anions, 1.19 eV higher; Al2 from the undistorted crystal, 1.54 eV higher; Al1 from the undistorted crystal, 1.57 eV higher; Al4 from a starting structure with bonded anions, 1.84 eV higher; Al3 from the undistorted crystal, 1.87 eV higher; Al4 from a starting structure with bonded anions, 1.92 eV higher."]}, "run_times": {"this_property": ["The learned potential PET-OMat, relaxations of a supercell with a vacancy (95 atoms, 4 defect positions): 4.1 min on 16 vCPUs (AMD EPYC).", "r²SCAN relaxation in a fixed cell, 33 runs (8 k-points): from 53 s (96 atoms, 6 steps) to 6.5 min (95 atoms, spin-polarised, 19 steps) on 16 vCPUs, summing to 85 min.", "r²SCAN single point, 35 runs: from 9 s (32 atoms, 24 k-points) to 2.4 min (95 atoms, 8 k-points, spin-polarised) on 16 vCPUs, summing to 48 min.", "Together these used 37 vCPU-hours.", "Its runs, timed or not, include those on the perfect crystal, but not any shared ones behind its element's energy."]}}